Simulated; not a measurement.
{"formula": "Sc3Ge7", "space_group": "Cmmm", "property": "electric field gradients and quadrupole couplings", "method": {"name": "r²SCAN", "program": "dft", "known_error": "In our tests on 74 crystals, 83 quadrupole couplings of various elements lay typically 10% from the measured ones, and within 25% four times in five, though small ones can be far off."}, "notes": ["The gradients are for atoms at rest. Vzz is the tensor's principal value of largest size. A coupling is the size of eQVzz/h, for the isotope's tabulated quadrupole moment Q (Stone, IAEA, INDC(NDS)-0833, 2021). A site's number counts its element's sites in the structure's order."], "caution": "Some of these results are doubtful; see the notes after them.", "values": {"sites": {"Sc1": {"Vzz_1e21_V_per_m2": 0.15, "asymmetry": 0.62, "Vzz_axis": "along c", "isotope": "45Sc", "quadrupole_coupling_size_MHz": 0.772, "highest_NQR_line_MHz": 0.159}, "Sc2": {"Vzz_1e21_V_per_m2": -0.79, "asymmetry": 0.43, "Vzz_axis": "along a", "isotope": "45Sc", "quadrupole_coupling_size_MHz": 4.19, "highest_NQR_line_MHz": 0.881}, "Ge1": {"Vzz_1e21_V_per_m2": 18.2, "asymmetry": 0.06, "isotope": "73Ge", "quadrupole_coupling_size_MHz": 86.5, "highest_NQR_line_MHz": 14.4}, "Ge2": {"Vzz_1e21_V_per_m2": -9.49, "asymmetry": 0.96, "isotope": "73Ge", "quadrupole_coupling_size_MHz": 45.0, "highest_NQR_line_MHz": 6.91}, "Ge3": {"Vzz_1e21_V_per_m2": -5.86, "asymmetry": 0.09, "isotope": "73Ge", "quadrupole_coupling_size_MHz": 27.8, "highest_NQR_line_MHz": 4.62}, "Ge4": {"Vzz_1e21_V_per_m2": -5.5, "asymmetry": 0.22, "isotope": "73Ge", "quadrupole_coupling_size_MHz": 26.0, "highest_NQR_line_MHz": 4.32}}}, "structure": {"cell": {"a": 3.843, "b": 24.123, "c": 3.91}, "sites": [["Sc", "2a", 0, 0, 0], ["Sc", "4j", 0, 0.3144, 0.5], ["Ge", "2c", 0.5, 0, 0.5], ["Ge", "4i", 0, 0.2156, 0], ["Ge", "4i", 0, 0.4045, 0], ["Ge", "4j", 0, 0.0944, 0.5]], "relaxed_in": "r²SCAN", "starting_structure": "a calculated one from the Open Quantum Materials Database"}, "ground_state": {"method": "r²SCAN", "program": "dft", "energy_above_hull_meV_per_atom": 83, "magnetic_order": "none"}, "notes_on_the_results": {"notes": ["At Ge1, Ge2, Ge3 and Ge4, a coarser mesh of k-points may change the gradient by up to a quarter, or by 0.04 × 10²¹ V/m² where it is small.", "Where the asymmetry is near 1, Vzz's sign and axis say little."]}, "run_times": {"this_property": ["r²SCAN single point with electric field gradients, 2 runs (10 atoms): 12 s (1,280 k-points) and 31 s (2,700 k-points) on 16 vCPUs (AMD EPYC)."]}}